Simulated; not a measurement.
{"formula": "Rb4CaF6", "space_group": "R-3c", "property": "electric field gradients and quadrupole couplings", "method": {"name": "r²SCAN", "program": "dft", "known_error": "In our tests on 74 crystals, 83 quadrupole couplings of various elements lay typically 10% from the measured ones, and within 25% four times in five, though small ones can be far off."}, "notes": ["The gradients are for atoms at rest. Vzz is the tensor's principal value of largest size. A coupling is the size of eQVzz/h, for the isotope's tabulated quadrupole moment Q (Stone, IAEA, INDC(NDS)-0833, 2021). A site's number counts its element's sites in the structure's order.", "The remaining notes are on the crystal's structure and ground state.", "The gap of a halide in r²SCAN is typically 25 to 35% too narrow, by our tests."], "values": {"sites": {"Rb1": {"Vzz_1e21_V_per_m2": -8.99, "asymmetry": 0.0, "Vzz_axis": "along c", "isotope": "87Rb", "quadrupole_coupling_size_MHz": 29.0, "highest_NQR_line_MHz": 14.5}, "Rb2": {"Vzz_1e21_V_per_m2": -3.39, "asymmetry": 0.08, "Vzz_axis": "at 45° to its shortest bond (to F)", "isotope": "87Rb", "quadrupole_coupling_size_MHz": 10.9, "highest_NQR_line_MHz": 5.47}, "Ca": {"Vzz_1e21_V_per_m2": 0.057, "asymmetry": 0.0, "isotope": "43Ca", "quadrupole_coupling_size_MHz": 0.056, "highest_NQR_line_MHz": 0.012}, "F": {"Vzz_1e21_V_per_m2": -0.66, "asymmetry": 0.46}}}, "structure": {"cell": {"a": 10.722, "c": 13.441}, "sites": [["Rb", "6a", 0, 0, 0.25], ["Rb", "18e", 0.3607, 0, 0.25], ["Ca", "6b", 0, 0, 0], ["F", "36f", 0.0234, 0.181, 0.4022]], "relaxed_in": "r²SCAN", "starting_structure": "a calculated one from the Alexandria database"}, "ground_state": {"method": "r²SCAN", "program": "dft", "energy_above_hull_meV_per_atom": 18, "magnetic_order": "none"}, "run_times": {"this_property": ["r²SCAN single point with electric field gradients (22 atoms, 108 k-points): 9 s on 4 vCPUs (AMD EPYC)."]}}